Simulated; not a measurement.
{"formula": "RbCuCrF6", "space_group": "C2", "property": "relaxed structure and formation energy", "method": {"name": "r²SCAN+U (U = 1 eV on Cr)", "program": "dft", "known_error": "On oxides and halides with a U in our tests, it missed measured formation enthalpies by 0.03 eV per atom and volumes by 1% on average. Its competing phases and elements may have used any of our builds. Put on one zero, their energies agreed within 0.13 meV per atom in nine of ten, but about one magnetic run in fifty ended in another state."}, "notes": ["A learned potential took the relaxation's first steps, and DFT finished it. No distortion of lower symmetry was looked for, except any that an order of spins or orbitals brings, so the crystal may be unstable against one.", "The hull is built from a list of measured and predicted phases of these elements, in the same method. Most of those were relaxed by a learned potential and then loosely by DFT, which in a few left the potential's cell as it was.", "The energies of the metals with a U, and of O₂, F₂ and Cl₂, each have a shift that is fitted to measured formation enthalpies.", "In our tests on fluorides of Cr and Co, the method favoured the metal's higher valence by about 0.2 eV per metal atom, which bears on the energy above the hull.", "A label such as Rb1 counts that element's sites, in the structure's order.", "The formation energy is relative to bcc Rb, fcc Cu, Cr's fitted energy and F₂'s fitted energy.", "Its gap is called direct or indirect in the zone of the magnetic cell, which is twice as large as the crystal's primitive cell and folds its bands.", "r²SCAN+U can choose the wrong magnetic order, or give one to a crystal that really has none."], "caution": "Some of these results are doubtful; see the notes after them.", "values": {"formation_energy_eV_per_atom": -2.689, "energy_above_hull_meV_per_atom": 15, "band_gap_eV": 1.1, "gap_is_direct": true, "least_direct_gap_eV": 1.1, "density_g_per_cm3": 3.88, "volume_Å3_per_atom": 14.96, "magnetic_order": "antiferromagnetic", "kind_of_order_is_decided_in_this_method": true, "net_moment_μB_per_formula_unit": 0.0, "dimensions_of_bonding": 3, "is_polar": true, "nearest_neighbours_Å": {"Cu–F": 1.88, "Cr–F": 1.89, "Rb–F": 2.85}, "neighbours": {"Rb1": "7 F at 2.85 to 3.28 Å [4 more F at 3.41 to 3.49 Å]", "Rb2": "14 F at 2.90 to 3.70 Å [2 more F at 3.86 Å]", "Cu": "6 F at 1.88 to 2.20 Å [CuF₆ octahedron, uneven bonds, angles 83 to 98°]", "Cr": "6 F at 1.89 to 1.93 Å [CrF₆ octahedron, angles 85 to 94°]", "F1": "2 Cr at 1.92 Å (146° apart)", "F2": "2 Cu at 1.89 Å (138° apart) and 1 Rb at 2.85 Å", "F3": "2 Cu at 1.88 Å (133° apart) and 1 Rb at 3.44 Å", "F4": "2 Cr at 1.93 Å (144° apart) and 1 Rb at 3.08 Å", "F5": "1 Cr at 1.91 Å, 1 Cu at 1.99 Å (Cr–F–Cu 138°) and 1 Rb at 3.19 Å", "F6": "1 Cr at 1.91 Å, 1 Cu at 1.98 Å (Cr–F–Cu 135°) and 2 Rb at 3.18 and 3.35 Å", "F7 and F8": "1 Cr at 1.89 Å, 1 Cu at 2.18 to 2.20 Å (Cr–F–Cu 129°) and 2 Rb (1 at 2.87 to 2.90 and 1 at 3.28 to 3.55 Å)"}, "shortest_distances_of_other_pairs_Å": {"Cu–Cu": 3.44, "Cu–Cr": 3.6, "Cr–Cr": 3.67, "Rb–Cu": 3.94, "Rb–Cr": 3.98}, "lowest_mixture_of_other_formulas": [{"formula": "Rb2Cr5F17", "space_group": "Cmcm", "share_of_atoms": 0.533, "formation_energy_eV_per_atom": -3.085}, {"formula": "RbCuF3", "space_group": "I4/mcm", "share_of_atoms": 0.333, "formation_energy_eV_per_atom": -2.392, "structure_is_from": "the Materials Project"}, {"formula": "CuF2", "space_group": "P2_1/c", "share_of_atoms": 0.133, "formation_energy_eV_per_atom": -1.847, "structure_is_from": "the Materials Project"}], "energy_above_that_mixture_meV_per_atom": 0}, "structure": {"cell": {"a": 9.938, "b": 10.535, "c": 6.962, "beta": 132.36}, "sites": [["Rb", "2a", 0, 0, 0], ["Rb", "2b", 0, 0.2676, 0.5], ["Cu", "4c", 0.0001, 0.6655, 0.253], ["Cr", "4c", 0.2495, 0.9193, 0.7481], ["F", "2a", 0, 0.3664, 0], ["F", "2a", 0, 0.7296, 0], ["F", "2b", 0, 0.5942, 0.5], ["F", "2b", 0, 0.9756, 0.5], ["F", "4c", 0.1973, 0.7892, 0.8811], ["F", "4c", 0.2068, 0.5519, 0.391], ["F", "4c", 0.2132, 0.8094, 0.5025], ["F", "4c", 0.2205, 0.5328, 0.0156]], "relaxed_in": "r²SCAN+U (U = 1 eV on Cr)", "before_relaxation": {"source": "a calculated one from the Materials Project", "space_group": "Imma", "cell": {"a": 7.174, "b": 7.42, "c": 10.582}, "sites": [["Rb", "4e", 0, 0.25, 0.6197], ["Cu", "4c", 0.25, 0.25, 0.25], ["Cr", "4a", 0, 0, 0], ["F", "4e", 0, 0.25, 0.3188], ["F", "4e", 0, 0.25, 0.9377], ["F", "16j", 0.1957, 0.0444, 0.1217]]}}, "notes_on_the_results": {"notes": ["The crystal's relaxation began in space group Imma with 18 atoms in the primitive cell, and didn't keep that symmetry.", "Through its 6 F, Cu shares corners with 2 Cu (Cu–F–Cu 133 to 138°) and 4 Cr. Through its 6 F, Cr shares corners with 4 Cu and 2 Cr (Cr–F–Cr 144 to 146°). That count leaves out Rb.", "The crystal lies 15 meV per atom above another structure of this formula, one built by analogy with a form of KCuCrF₆, in space group P2_1/c. That structure has a formation energy of −2.705 eV per atom and 14.0 Å³ per atom, and is listed with 36 atoms in its primitive cell. On its own mesh of k-points, that structure's gap is 0.9 eV in r²SCAN+U (a full calculation may find another magnetic order, and a gap that differs by about 1 eV).", "Occupations of the d shells' natural orbitals, out of 1 for each spin, with U = 1 eV on Cr: Cr, majority 0.97 × 3, 0.25, 0.22 and minority 0.21, 0.18, 0.10, 0.09, 0.08.", "The crystal has moments on Cu, which has no U, and in our tests on such compounds the gap in r²SCAN+U was typically a third of HSE06's."]}, "run_times": {"relaxation_and_ground_state": ["r²SCAN+U single point, 7 runs (18 atoms): from 17 s (48 k-points, light settings) to 27 s (4×4×4 k-mesh, spin-polarised, light settings) on 4 vCPUs (Intel Xeon), summing to 2.5 min.", "r²SCAN+U single point, 19 runs (spin-polarised): from 9 s (36 atoms, 32 k-points, light settings) to 1.8 min (36 atoms, 75 k-points) on 16 vCPUs, summing to 8.4 min.", "r²SCAN+U relaxation, 4 runs (spin-polarised): from 20 s (18 atoms, 72 k-points, 7 steps) to 56 s (36 atoms, 24 k-points, 9 steps) on 16 vCPUs, summing to 2.9 min.", "r²SCAN+U single point with band energies, 2 runs (36 atoms, 96 k-points, spin-polarised): 53 s (bands at 54 k-points) and 75 s (bands at 12 k-points) on 16 vCPUs.", "Together these used 3.8 vCPU-hours."]}}